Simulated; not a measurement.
{"formula": "Ti5P3", "space_group": "P6_3/mcm", "property": "magnetic moments under pressure", "method": {"name": "r²SCAN, from cells of slightly less and more volume with the shape and atoms relaxed, at 0 K", "program": "dft", "known_error": "In our tests of r²SCAN on three strongly magnetic metals, the net moment's fall with pressure was within 12% of the measured one in two of them, but three times too small in YFe₂, and in 29 crystals whose d ln m/d ln V was 1 or more, another meta-GGA found no magnetic order in half, and typically differed by a factor of two in the rest."}, "caution": "The crystal's structure or ground state is in some doubt; see the notes after the results.", "structure": {"cell": {"a": 7.27, "c": 5.05}, "sites": [["Ti", "4d", "1/3", "2/3", 0], ["Ti", "6g", 0.2583, 0, 0.25], ["P", "6g", 0.6164, 0, 0.25]], "relaxed_in": "r²SCAN", "starting_structure": "a calculated one from the Materials Cloud three-dimensional crystals database, as copied in the data set Massive Atomic Diversity"}, "values": {"log_moment_slope_with_log_volume": 5.58, "hydrostatic_bulk_modulus_GPa": 156}, "ground_state": {"method": "r²SCAN", "program": "dft", "energy_above_hull_meV_per_atom": 33, "magnetic_order": "ferromagnetic", "kind_of_order_is_decided_in_this_method": false}, "notes_on_the_results": {"notes": ["With 2% less and more volume (steps of 0.02 in ln V), and the shape and atoms relaxed, in the same magnetic order, the pressure changes by +3.24 and −3.00 GPa, which is a bulk modulus of 156 GPa. Each 1% of volume changes a by 0.32% and c by 0.36%.", "The integral of the spin density's size, which is 0.14 μB per atom, changes by −12.88% when squeezed and by +9.44% when stretched, so d ln m/d ln V is 5.58. The net moment changes by −0.133 and +0.095 μB per formula unit.", "The remaining notes are on the crystal's structure and ground state.", "Another structure of this formula, one from the Materials Project in space group Pnma, lies 11 meV per atom below the crystal.", "The magnetic order is undecided, since the lowest states are too close to rank with confidence. DFT often gives a metal weak moments that the real one lacks, so this one's may not be real."]}, "run_times": {"this_property": ["r²SCAN relaxation in a fixed cell, 5 runs (16 atoms, 490 k-points, spin-polarised): from 24 s (2 steps) to 42 s (4 steps) on 16 vCPUs (AMD EPYC), summing to 2.7 min."]}}